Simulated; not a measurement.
{"formula": "Ba2GeBr6", "space_group": "P2_1/c", "property": "spin–orbit splittings at the band edges", "method": {"name": "r²SCAN with spin–orbit coupling", "program": "dft", "known_error": "In our tests on 11 semiconductors with no atom heavier than tellurium, r²SCAN's split-off energies were typically 5% under the measured ones (in Carrier and Wei, arXiv:cond-mat/0403409), while its gaps are usually too narrow, and its spin splittings have had only one test against measurement (Sakano et al., arXiv:1205.3005)."}, "notes": ["The bands, and so the gap, were made self-consistent with spin–orbit coupling, with no atom moved.", "The crystal has an inversion, which with time reversal keeps every level twofold, so no band's spins are split.", "Coordinates of k are in the reciprocal axes of the conventional cell.", "The remaining notes are on the crystal's structure and ground state.", "The gap of a halide in r²SCAN+rVV10 is typically 25 to 35% too narrow, by our tests."], "values": {"r²SCAN_gap_without_the_coupling_eV": 3.29, "r²SCAN_gap_with_the_coupling_eV": 3.27, "valence_top_at": "Γ", "conduction_bottom_at": "zone-boundary point k = (0.5, 0, 0)", "valence_spin_splitting_meV": 0, "valence_spin_splitting_coefficient_α_eV_Å": 0, "conduction_spin_splitting_meV": 0, "conduction_spin_splitting_coefficient_α_eV_Å": 0}, "structure": {"cell": {"a": 6.889, "b": 8.454, "c": 12.114, "beta": 123.19}, "sites": [["Ba", "4e", 0.2892, 0.1102, 0.7429], ["Ge", "2a", 0, 0, 0], ["Br", "4e", 0.1648, 0.0246, 0.2652], ["Br", "4e", 0.2067, 0.6981, 0.0526], ["Br", "4e", 0.3919, 0.1689, 0.0524]], "relaxed_in": "r²SCAN+rVV10", "starting_structure": "a calculated one from the Alexandria database"}, "ground_state": {"method": "r²SCAN+rVV10", "program": "dft", "energy_above_hull_meV_per_atom": 12, "magnetic_order": "none"}, "notes_on_the_results": {"notes": ["Without the coupling, neither edge is a threefold level that lies clear of the other bands, so no split-off energy is given."]}, "run_times": {"this_property": ["r²SCAN single point (18 atoms, 24 k-points): 26 s on 4 vCPUs (Intel Xeon).", "r²SCAN single point (18 atoms, 72 k-points): 16 s on 16 vCPUs (Intel Xeon).", "r²SCAN single point with band energies, 2 runs (18 atoms, 24 k-points): 12 s (bands at 20 k-points) and 16 s (bands at 54 k-points) on 16 vCPUs (Intel Xeon).", "r²SCAN+SOC single point with band energies (18 atoms, 24 k-points, with a search for the band edges over many further k-points): 43 s on 16 vCPUs (Intel Xeon).", "Together these used 25 vCPU-minutes."]}}